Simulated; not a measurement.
{"formula": "Rb2NiCrS4", "space_group": "Fddd", "property": "relaxed structure and formation energy", "method": {"name": "r²SCAN+rVV10", "program": "dft", "known_error": "On compounds with a large volume per atom in our tests, it missed measured formation enthalpies by 0.06 eV per atom and volumes by 1.7% on average. Its competing phases and elements may have used any of our builds. Put on one zero, their energies agreed within 0.13 meV per atom in nine of ten, but about one magnetic run in fifty ended in another state."}, "notes": ["A learned potential took the relaxation's first steps, and DFT finished it. No distortion of lower symmetry was looked for, except any that an order of spins or orbitals brings, so the crystal may be unstable against one.", "The hull is built from a list of measured and predicted phases of these elements, in the same method. Most of those were relaxed by a learned potential and then loosely by DFT, which in a few left the potential's cell as it was.", "In our tests the cohesive energies of 22 transition metals missed by 0.4 eV per atom on average, and a compound carries its elements' errors in proportion.", "Our list of phases has no other structure of this formula, so none was compared.", "r²SCAN's large moments can open a gap in a chalcogenide or pnictide of Fe, Co or Ni that is really a metal, as FeSe is, though a real gap may also be over twice as wide.", "r²SCAN+rVV10 can choose the wrong magnetic order, or give one to a crystal that really has none."], "structure": {"origin_choice": 2, "cell": {"a": 5.204, "b": 13.189, "c": 22.991}, "sites": [["Rb", "16g", 0.125, 0.125, 0.4466], ["Ni", "8a", 0.125, 0.125, 0.125], ["Cr", "8b", 0.125, 0.125, 0.625], ["S", "32h", 0.1137, 0.2822, 0.9279]], "relaxed_in": "r²SCAN+rVV10", "before_relaxation": {"source": "a calculated one from the Alexandria database", "space_group": "Fddd", "origin_choice": 2, "cell": {"a": 5.245, "b": 13.573, "c": 23.742}, "sites": [["Rb", "16g", 0.125, 0.125, 0.448], ["Ni", "8a", 0.125, 0.125, 0.125], ["Cr", "8b", 0.125, 0.125, 0.625], ["S", "32h", 0.1128, 0.284, 0.9267]]}}, "values": {"formation_energy_eV_per_atom": -1.008, "energy_above_hull_meV_per_atom": 52, "cohesive_energy_eV_per_atom": 3.84, "band_gap_eV": 0.17, "gap_is_direct": false, "least_direct_gap_eV": 0.34, "density_g_per_cm3": 3.45, "volume_Å3_per_atom": 24.66, "magnetic_order": "ferrimagnetic", "kind_of_order_is_decided_in_this_method": true, "net_moment_μB_per_formula_unit": 0.0, "dimensions_of_bonding": 3, "is_polar": false, "nearest_neighbours_Å": {"Cr–S": 2.13, "Ni–S": 2.2, "Rb–S": 3.31}, "neighbours": {"Rb": "8 S at 3.31 to 3.54 Å", "Ni": "4 S at 2.20 Å and 2 Cr at 2.60 Å [NiS₄ tetrahedron, angles 104 to 113°]", "Cr": "4 S at 2.13 Å and 2 Ni at 2.60 Å [CrS₄ tetrahedron]", "S": "1 Cr at 2.13 Å, 1 Ni at 2.20 Å (Cr–S–Ni 74°) and 4 Rb at 3.31 to 3.54 Å"}, "shortest_distances_of_other_pairs_Å": {"Rb–Ni": 3.91, "Rb–Cr": 3.91}, "lowest_mixture_of_other_formulas": [{"formula": "RbCrS2", "space_group": "R-3m", "share_of_atoms": 0.375, "formation_energy_eV_per_atom": -1.242, "structure_is_by_analogy": true}, {"formula": "Rb2Ni3S4", "space_group": "Fmmm", "share_of_atoms": 0.375, "formation_energy_eV_per_atom": -0.879, "structure_is_from": "the Materials Project"}, {"formula": "Rb2S3", "space_group": "Cmc2_1", "share_of_atoms": 0.156, "formation_energy_eV_per_atom": -0.976, "structure_is_from": "the Materials Project"}, {"formula": "RbCr3S5", "space_group": "C2/m", "share_of_atoms": 0.094, "formation_energy_eV_per_atom": -1.196, "structure_is_from": "the Materials Project"}], "energy_above_that_mixture_meV_per_atom": 52}, "notes_on_the_results": {"notes": ["The lowest orders that were compared lie within 1 meV per magnetic atom of each other, so in this method the crystal would order only below about 10 K, if at all, unless other pairs of spins couple more strongly.", "Through its 4 S, Ni shares edges with 2 Cr. Through its 4 S, Cr shares edges with 2 Ni. That count leaves out Rb.", "The formation energy is relative to bcc Rb, ferromagnetic fcc Ni, antiferromagnetic bcc Cr and orthorhombic S₈.", "The band gap is indirect, from a point near k = (0.5, 0.01, 0.07) to a point near k = (0, 0, 0.5). Both edges of the gap belong to the spin of the negative moments. The least direct gap within one spin lies at a point near k = (0.45, 0, 0). Here k is in the reciprocal axes of the conventional cell."]}, "run_times": {"relaxation_and_ground_state": ["The learned potential PET-OMat, first guess at the structure, which DFT may not use (16 atoms): 12 s on 4 vCPUs (AMD EPYC).", "r²SCAN+rVV10 single point, 2 runs (16 atoms): 18 s (81 k-points, light settings) and 63 s (20 k-points, spin-polarised) on 4 vCPUs (Intel Xeon).", "r²SCAN+rVV10 single point, 26 runs: from 10 s (16 atoms, 81 k-points, spin-polarised, light settings) to 1.8 min (32 atoms, 48 k-points, spin-polarised, light settings) on 16 vCPUs (Intel Xeon), summing to 14 min.", "r²SCAN+rVV10 relaxation, 3 runs: from 11 s (16 atoms, 81 k-points, 3 steps) to 58 s (32 atoms, 24 k-points, spin-polarised, 7 steps) on 16 vCPUs (Intel Xeon), summing to 1.9 min.", "r²SCAN+rVV10 single point (16 atoms, 81 k-points, spin-polarised, light settings): 63 s on 16 vCPUs (Intel Xeon).", "r²SCAN+rVV10 relaxation, 2 runs (16 atoms, 80 k-points, spin-polarised, 7 steps): 6.5 to 6.9 min each on 16 vCPUs (Intel Xeon).", "r²SCAN+rVV10 single point with band energies, 3 runs (16 atoms, 160 k-points, spin-polarised): from 23 s (bands at 31 k-points) to 48 s (bands at 75 k-points) on 16 vCPUs, summing to 1.7 min.", "Together these used 8.7 vCPU-hours."]}}